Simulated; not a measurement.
{"formula": "TiTaWRu", "space_group": "P4mm", "property": "orbital make-up of the electronic states", "method": {"name": "r²SCAN, with Löwdin's projections of the states", "program": "our DFT code", "known_error": "In our tests on 61 crystals, our DFT code and VASP agreed within 0.05 eV on a centre and 1 point on a share nine times in ten, but another choice of orbitals often changes a share by 10 to 60% of itself, and typically moves a centre by 0.1 eV, or by 0.3 for an early metal's d and 0.7 for a metal's p."}, "notes": ["Our DFT code projects the states on free atoms' orbitals, made orthogonal by Löwdin's method, and our own script averages over energy, so counts and shares are approximate.", "A shell's centre is the mean energy of the middle 80% of its filled states, over all its element's atoms, and its marks are the means around their 10% and 90% points. Its count includes its share of the bonds, so a formally empty shell has one too.", "Energies are from the Fermi level, and states are counted down to −12 eV, or −17 for Ti 3d, Ta 5d and W 5d. A shell may have gaps between its marks, so its centre is a mean and needn't be a level. Weight in a distant band can pull a mark far out, and the centre too.", "Densities of states are of both spins, and are converged to about 5%, except beside narrow peaks and in dips. Those at the Fermi level are averaged over about 0.1 eV, so beside a steep edge they take in its tail.", "The rest of the states lies in shells that aren't named, such as most elements' outer s, or in no orbital, as between the atoms. Most metals' empty p shells aren't projected on, so their neighbours' counts and shares take in part of that weight.", "These states are calculated without spin–orbit coupling, which would split Ta 5d and W 5d."], "structure": {"cell": {"a": 3.149, "c": 6.347}, "sites": [["Ti", "1a", 0, 0, 0], ["Ta", "1a", 0, 0, 0.4942], ["W", "1b", 0.5, 0.5, 0.7519], ["Ru", "1b", 0.5, 0.5, 0.2462]], "relaxed_in": "r²SCAN", "starting_structure": "a calculated one from the Alexandria database"}, "values": {"filled_shells": {"Ti 3d": {"electrons_per_atom": 2.8, "centre_eV": -1.9, "lower_mark_eV": -4.0, "upper_mark_eV": -0.5}, "Ta 5d": {"electrons_per_atom": 3.9, "centre_eV": -2.81, "lower_mark_eV": -4.7, "upper_mark_eV": -0.8}, "W 5d": {"electrons_per_atom": 5.1, "centre_eV": -2.13, "lower_mark_eV": -4.3, "upper_mark_eV": -0.6}, "Ru 4d": {"electrons_per_atom": 7.3, "centre_eV": -2.88, "lower_mark_eV": -4.5, "upper_mark_eV": -1.3}}, "states_at_the_fermi_level_per_eV_per_atom": 0.52, "mean_states_per_eV_per_atom_in_ranges_from_the_fermi_level": {"−1.5 to 0 eV": 0.99, "−0.3 to 0 eV": 0.5, "0 to 0.3 eV": 0.62, "0 to 1.5 eV": 0.62}, "shares_at_the_fermi_level_percent": {"W 5d": 37, "Ti 3d": 16, "Ru 4d": 16, "Ta 5d": 16, "the rest": 16}, "states_at_the_fermi_level_per_eV_per_atom_of_its_element": {"Ti 3d": 0.34, "Ta 5d": 0.33, "W 5d": 0.78, "Ru 4d": 0.33}}, "ground_state": {"method": "r²SCAN", "program": "our DFT code", "energy_above_hull_meV_per_atom": 99, "magnetic_order": "none"}, "notes_on_the_results": {"notes": ["Within 1.5 eV of the Fermi level the density of states, per eV and atom and averaged over about 0.1 eV, is highest (1.35) at −0.95 eV. Within 1.5 eV of the Fermi level it is lowest (0.24) at +0.45 eV."]}, "run_times": {"this_property": ["Our DFT code, r²SCAN single point with density of states (4 atoms, 726 k-points, 4,851-point k-mesh for the density of states): 59 s on 4 vCPUs (Intel Xeon)."]}}